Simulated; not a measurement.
{"formula": "LiCu3TiSe4", "space_group": "P-43m", "property": "band gap", "method": {"name": "HSE06, without phonons or spin–orbit coupling, but for the values that name the coupling", "program": "dft", "known_error": "In our tests on nine compounds of Cu with an early transition metal, HSE06 was usually too wide, by 0.3 eV on average, and in two such oxides of Ag it was within 0.25."}, "notes": ["HSE06's band edges were sought on its k-mesh, at points where the ground state's bands lie at or near their edges, and where its own levels pointed to a narrower gap. So a place that symmetry doesn't fix is usually taken from those bands, and is only rough.", "Coordinates of k are in the reciprocal axes of the conventional cell."], "structure": {"cell": {"a": 5.707}, "sites": [["Li", "1a", 0, 0, 0], ["Cu", "3c", 0, 0.5, 0.5], ["Ti", "1b", 0.5, 0.5, 0.5], ["Se", "4e", 0.2572, 0.2572, 0.2572]], "relaxed_in": "r²SCAN", "starting_structure": "a calculated one, made by putting other elements into a structure from the Materials Project or the Crystallography Open Database and relaxing it with the learned potential PET-OMat"}, "values": {"band_gap_eV": 2.21, "gap_type": "indirect", "valence_top_at": "R", "conduction_bottom_at": "X", "least_direct_gap_eV": 2.68, "least_direct_gap_at": "near k = (0.5, 0.5, 0.25)", "band_gap_with_spin_orbit_eV": 2.2}, "measured": ["Measured: band gap 1.86 eV (powder, diffuse reflectance)."], "ground_state": {"method": "r²SCAN", "program": "dft", "energy_above_hull_meV_per_atom": 0, "band_gap_eV": 1.47, "magnetic_order": "none"}, "notes_on_the_results": {"notes": ["The gap with spin–orbit coupling is HSE06's, less the 0.01 eV that the coupling takes from the gap in r²SCAN on this structure."]}, "run_times": {"this_property": ["HSE06 single point with band energies (9 atoms, 5×5×5 k-mesh, bands at 5 k-points): 45 s on 16 vCPUs (Intel Xeon).", "r²SCAN+SOC single point with band energies (9 atoms, 54 k-points, with a search for the band edges over many further k-points): 23 s on 16 vCPUs (Intel Xeon).", "Together these used 18 vCPU-minutes.", "Of these, the runs added for a study of the band edges with spin–orbit coupling (methods run: r²SCAN+SOC) used 6.1 vCPU-minutes.", "A calculation may also rest on runs that weren't added for it."]}}